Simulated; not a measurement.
{"formula": "LiCd2(SeO3)2(OH)", "space_group": "P2_1/c", "property": "a calculation that gave no result", "of": {"calculation": "Bader's analysis"}, "method": {"name": "Bader's analysis, for the crystal as relaxed in r²SCAN", "program": "dft"}, "notes": ["The remaining notes are on the crystal's structure and ground state.", "The gap in r²SCAN is typically 20 to 30% too narrow, by our tests."], "structure": {"cell": {"a": 5.81, "b": 10.278, "c": 11.509, "beta": 90.32}, "sites": [["Li", "4e", 0.127, 0.1895, 0.1393], ["Cd", "4e", 0.1214, 0.6018, 0.1039], ["Cd", "4e", 0.3519, 0.6187, 0.7936], ["H", "4e", 0.3282, 0.0867, 0.4508], ["Se", "4e", 0.12, 0.0893, 0.8452], ["Se", "4e", 0.3984, 0.6661, 0.4972], ["O", "4e", 0.0182, 0.2243, 0.7762], ["O", "4e", 0.1211, 0.0034, 0.168], ["O", "4e", 0.1374, 0.7311, 0.4612], ["O", "4e", 0.2252, 0.0137, 0.4386], ["O", "4e", 0.2941, 0.0176, 0.7435], ["O", "4e", 0.4275, 0.2509, 0.0937], ["O", "4e", 0.4425, 0.747, 0.6252]], "relaxed_in": "r²SCAN", "starting_structure": "a measured one from the Crystallography Open Database"}, "ground_state": {"method": "r²SCAN", "program": "dft", "energy_above_hull_meV_per_atom": 0, "magnetic_order": "none"}, "notes_on_the_results": {"notes": ["The DFT code has no result, since this run didn't finish."]}, "run_times": {"this_calculation": ["r²SCAN single point with Bader charges, stopped by an error, 3 runs (52 atoms, 60 k-points): 4.3 to 6.8 min each on 16 vCPUs (AMD EPYC), summing to 16 min."]}}